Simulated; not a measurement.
{"property": "binding of a point defect to a dislocation", "host": "GaP", "host_structure": "zinc-blende", "dislocation": "90° Shockley partial", "burgers_vector": "1/6⟨112⟩, 2.23 Å long", "line": "⟨110⟩", "glide_plane": "{111}", "core": "Ga core", "form": "glide set, with the double-period reconstruction", "defect": "B in place of Ga", "series": ["Substitutes for Ga, and its vacancy, at the 90° Shockley partial (Ga core; double period) in GaP, by defect", "B in place of Ga at the dislocations of GaP, by dislocation"], "definition": "The defect's energy in the perfect crystal less that at its best place found at the core, each over the same cell without it, so that a positive value means attraction. The defect is defined by the atoms added and removed, and may take any shape. The main value has the Fermi level at the middle of each method's own gap, and on each side the charge that HSE06 makes stable there, among those found. The cores' own bands keep their filling.", "cell": "A periodic cell of 576 atoms, 15.4 Å long along the line, has two straight dislocations of opposite sign, joined by a ribbon of intrinsic stacking fault. Each lies 19 Å from the nearest other, and the cell was strained to cancel its mean stress, except along the line. The two cores are chemically unlike, and can carry opposite charges, which shifts each one's electrostatic potential. One dislocation takes the defect.", "method": "Plane-wave PAW DFT in our DFT code, at 0 K, with no vibrations or spin–orbit coupling. Every run has a cutoff of 330 eV (the middle of its fade, and below the program's default for many elements) and Gaussian smearing of 0.01 eV. r²SCAN relaxed the structures, at its own lattice. The values in HSE06 and a dielectric-dependent r²SCAN hybrid (10.7% exact exchange, which is 1/ε∞ in r²SCAN) are single points on those. Each supercell's energy follows our DFT code's search for lower electronic states, magnetic ones included. The reference is a perfect supercell of 576 atoms with the same length along the line. Forces are under 0.02 eV/Å, at the k-point (¼, ¼, ¼). Charged cells have Kumagai and Oba's correction, with r²SCAN's static permittivity (a mean of 11.4), and the two cells are aligned by the potential at the atoms farthest from the cores. A charge counts only where our own test finds its carriers bound to the defect, and not spread through the cell or along a core. A carrier that only a hybrid's own relaxation would trap is missed.", "search": "At the core the learned potential PET-MAD made 64 relaxations, from unlike sites and from random leaps. At each charge of the main search another learned potential relaxed 44 starts. DFT relaxed 24 structures: the lowest of those and some sites picked for their strain or bonding, and at other charges its own lowest and some with a bond opened. The perfect crystal was searched likewise, with 4 in DFT.", "known_errors": "This kind of calculation missed its small check against measurements. In Si, r²SCAN binds neutral O 44% and neutral B 90% more strongly than measured, and neutral Au 53% more weakly, though measurements average over sites. A weaker check of sites, mostly against images of nitride alloys, passed with 9 of 10: in eight cases in GaN, AlN and diamond (four from one experiment) r²SCAN puts the solute on the observed side of the core, as its size alone would, and in GaN it picks the dislocation that gathers more Al, but not the one that gathers more Mg. Binding energies in other hosts, and the charge levels, are unchecked. In 15 repeats, a cell with 1.8 times the atoms changed r²SCAN's binding by 0.025 eV (3%) on average, and by up to 0.08 eV (20%) for a charged dopant in GaAs. In 5, a longer line changed it by 0.016 eV (1%) on average. In 29 random cases, two searches from different seeds, one twice as wide and neither with exchanges of atoms, gave main values within 0.05 eV in 25. For a vacancy and an interstitial in SiC they differed by 0.6 and 0.7 eV (19 and 66%). In 6 cases the energy at some charge differed by over 0.1 eV, so the other charges and the levels are less sure. On 67 bindings in 14 semiconductors, r²SCAN in VASP differed by 0.024 eV (2%) on average, and at most by 0.18 eV (43%), for Cu in InP. That leaves out five in which VASP ended in another spin state, and those in which it gave no value. In 58 tests of r²SCAN, PBEsol and RPBE on small cells, these settings gave forces within 0.5% of those at 600 eV with the default cores.", "charge": {"at_the_core": 0, "in_the_perfect_crystal": 0}, "binding_energy_eV": {"r²SCAN": 0.52, "HSE06": 0.54, "dielectric-dependent r²SCAN hybrid": 0.54}, "by_charge": {"+3": {"r²SCAN at the core": "4 P at 2.01–2.07 Å, 1.0 μB, but not stable while the clean core is neutral, so the core itself may hold these carriers", "r²SCAN in the perfect crystal": "not calculated"}, "+2": {"r²SCAN at the core": "4 P at 2.01–2.07 Å, 0.0 μB", "r²SCAN in the perfect crystal": "leaves holes in a band"}, "+1": {"r²SCAN at the core": "4 P at 2.02–2.07 Å, 1.0 μB", "r²SCAN in the perfect crystal": "not calculated"}, "0": {"r²SCAN at the core": "4 P at 2.02–2.07 Å, 0.0 μB", "r²SCAN in the perfect crystal": "4 P at 2.07 Å, 0.0 μB", "binding_eV": {"r²SCAN": 0.52, "HSE06": 0.54}}, "−2": {"r²SCAN at the core": "changes the other dislocation's bonds, probably by passing carriers to it", "r²SCAN in the perfect crystal": "leaves electrons in a band"}}, "charge_levels": {"about": "Transitions between the charges that count, in eV above the perfect crystal's valence edge, so with no shallow, hydrogen-like ones. HSE06 has only the charges that r²SCAN makes stable, or nearly so, in or near its gap, at the core or in the crystal. The core's are given only within the window in which the clean core stays neutral, as judged by the clean array's bands and by opening a bond to trap two carriers.", "r²SCAN": {"crystal's_gap": 1.85, "in_the_perfect_crystal": "none found", "window": [0.45, 1.27], "at_the_core": {"+2/0": 0.49}, "binding_eV_with_the_Fermi_level_at_the_window's_ends": [0.52]}, "HSE06": {"crystal's_gap": 2.23, "in_the_perfect_crystal": "none found", "window": [0.75, 1.72], "at_the_core": {"+2/0": 0.79}, "binding_eV_with_the_Fermi_level_at_the_window's_ends": [0.54]}}, "by_place": {"about": "r²SCAN's binding at each unlike place that it relaxed, with the charge 0 there and in the perfect crystal.", "columns": ["x from the core's middle (Å)", "y", "the clean site's volume (% over the crystal's)", "nearest atoms", "binding (eV)"], "rows": [[2.1, 3.8, -5.1, "4 P at 2.02–2.07 Å", 0.52], [-1.2, 3.8, -4.6, "4 P at 2.02–2.06 Å", 0.49], [2.9, 0.8, 5.8, "3 P + 1 Ga at 2.00–2.24 Å", 0.24], [-0.7, 0.8, 1.6, "3 P + 1 Ga at 2.01–2.24 Å", 0.16], [8.9, -8.9, 0.0, "4 P at 2.07 Å", 0.0, "between the dislocations"], [-0.3, -2.5, 7.1, "4 P at 2.06–2.19 Å"]]}, "structures_in_r²SCAN": {"about": "Of the main states. Atoms are given in Å from the guest, with z along the line, and at the core y normal to {111}. The crystal's nearest neighbours are 2.36 Å apart. A Löwdin charge depends on its basis, and suits only a comparison of the two places.", "clean_core": {"period_ang": 7.71, "in_7.71_ang_of_line": {"rings_of_3_4_5_or_7_atoms": {"5": 4, "7": 8}, "atoms_without_their_four_usual_neighbours": {"Ga bonded to 1 Ga and 3 P": 4}}, "shortest_and_longest_bonds_ang": {"Ga–P": [2.31, 2.51], "Ga–Ga": [2.46, 2.46]}, "least_and_greatest_bond_angle_deg": [93, 137]}, "at_the_core": {"ang_from_the_core's_middle": 4.4, "side": "the extra half-plane's (compressed)", "clean_site's_Voronoi_volume_percent_over_the_crystal's": -5.1, "clean_site's_neighbours": {"P": 4}, "nearest_atoms": "4 P at 2.02–2.07 Å", "ang_off_its_site": 0.02, "host_atoms_that_moved_over_0.3_bonds": 0, "Lowdin_charge_e": -0.42, "moment_added_to_the_cell_muB": 0.0, "atoms": ["B 0.00 0.00 0.00", "P -1.89 -0.72 -0.06", "P 0.03 2.03 0.03", "P 0.96 -0.69 -1.66", "P 0.89 -0.79 1.69", "Ga -1.55 -3.04 -0.58", "Ga 0.66 -3.04 -1.63", "Ga -1.03 2.96 -1.87", "Ga -3.17 -0.02 1.84", "Ga 3.15 -0.12 1.91", "Ga 2.20 2.96 0.04", "Ga 3.20 -0.06 -1.84", "Ga -1.03 2.98 1.92", "Ga -3.16 -0.05 -1.93", "Ga -0.01 -0.10 -3.77", "Ga -0.01 -0.10 3.78", "Ga 0.76 -3.21 1.94"]}, "in_the_perfect_crystal": {"nearest_atoms": "4 P at 2.07 Å", "ang_off_its_site": 0.0, "host_atoms_that_moved_over_0.3_bonds": 0, "Lowdin_charge_e": -0.39, "moment_added_to_the_cell_muB": 0.0, "relaxation_volume_from_the_cell's_pressure_ang3": -20.5, "atoms": ["B 0.00 0.00 0.00", "P 0.00 2.07 0.00", "P -1.95 -0.69 0.00", "P 0.98 -0.69 1.69", "P 0.98 -0.69 -1.70", "Ga -1.09 3.07 1.89", "Ga -1.09 3.07 -1.89", "Ga -3.25 0.00 1.89", "Ga -3.25 0.00 -1.89", "Ga 2.18 3.07 0.00", "Ga -2.17 -3.08 0.00", "Ga 3.26 0.00 1.88", "Ga 1.08 -3.08 -1.88", "Ga 3.26 0.00 -1.88", "Ga 1.08 -3.08 1.88", "Ga -0.01 0.00 3.78", "Ga -0.01 0.00 -3.78"]}}, "run_times": ["r²SCAN relaxation of the host alone in the dipole's cell, with a search for lower electronic states, in our DFT code (576 atoms): 44 s on one H200.", "a search of a defect's sites and shapes, with the learned potential PET-MAD, 2 runs (576 atoms): 188 to 344 s each on 16 vCPUs (AMD EPYC, AMD EPYC 9755).", "r²SCAN relaxation of the defect in the dipole's cell, with a search for lower electronic states, in our DFT code, 24 runs (576 atoms): 43 to 340 s each on one H100.", "relaxations with a learned potential, and not DFT, 8 runs (576 atoms): 4 to 9 s each on one shared H100.", "r²SCAN relaxation of the host after the guest has left, in the dipole's cell, with a search for lower electronic states, in our DFT code, 2 runs (576 atoms): 63 to 70 s each on one H100.", "HSE06 single point of the defect in the dipole's cell, with a search for lower electronic states, in our DFT code, 4 runs (576 atoms): 87 to 96 s each on one H100.", "HSE06 single point of the host alone in the dipole's cell, with a search for lower electronic states, in our DFT code (576 atoms): 79 s on one H200.", "r²SCAN relaxation of carriers that the clean core traps, in the dipole's cell, with a search for lower electronic states, in our DFT code, 2 runs (576 atoms): 54 to 75 s each on one H200.", "HSE06 single point of carriers that the clean core traps, in the dipole's cell, with a search for lower electronic states, in our DFT code (576 atoms): 81 s on one H200.", "dielectric-dependent r²SCAN hybrid single point of the defect in the dipole's cell, with a search for lower electronic states, in our DFT code (576 atoms): 116 s on one H100.", "dielectric-dependent r²SCAN hybrid single point of the host alone in the dipole's cell, with a search for lower electronic states, in our DFT code (576 atoms): 105 s on one H200.", "r²SCAN relaxation of the host alone in the perfect supercell, with a search for lower electronic states, in our DFT code (576 atoms): 35 s on one H200.", "r²SCAN relaxation of the defect in the perfect supercell, with a search for lower electronic states, in our DFT code, 4 runs (576 atoms): 42 to 54 s each on one H100.", "HSE06 single point of the defect in the perfect supercell, with a search for lower electronic states, in our DFT code (576 atoms): 89 s on one H100.", "HSE06 single point of the host alone in the perfect supercell, with a search for lower electronic states, in our DFT code (576 atoms): 79 s on one H200.", "dielectric-dependent r²SCAN hybrid single point of the defect in the perfect supercell, with a search for lower electronic states, in our DFT code (576 atoms): 122 s on one H100.", "dielectric-dependent r²SCAN hybrid single point of the host alone in the perfect supercell, with a search for lower electronic states, in our DFT code (576 atoms): 112 s on one H200."]}